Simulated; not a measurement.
{"formula": "Sb", "space_group": "R-3m", "property": "the elastic constants, and the bulk, shear and Young's moduli, in a hybrid", "method": {"name": "small strains in a hybrid, starting from the crystal as relaxed in PBE0", "program": "dft", "run_in": "PBE0", "as_run": ["The DFT code strained the relaxed crystal in PBE0. Its stresses are corrected for a coarse k-mesh by runs of r²SCAN. r²SCAN has next to no gap there, so that correction is rough. With unscreened exchange a metal's shear constants may be further off."], "by_quantity": ["bulk modulus: PBE0, Hill's mean"], "in_general": "The crystal is strained slightly along each independent direction, in the hybrid that relaxed it and its own magnetic order. Each cell's atoms are relaxed on a coarse k-mesh, and r²SCAN's change of stress on a fine one corrects for that, except in a magnetic or correlated insulator, or where a strain nearly closes r²SCAN's gap. The moduli are Hill's means at 0 K. The DFT code relaxes the crystal and each strained cell's atoms, and gives the stresses. Our own scripts combine them and fit the constants."}, "caution": "Some of these results are doubtful; see the notes after them.", "values": {"bulk_modulus_in_GPa": 37, "shear_modulus_in_GPa": 27, "Young's_modulus_in_GPa": 65}, "structure": {"cell": {"a": 4.308, "c": 11.713}, "sites": [["Sb", "6c", 0, 0, 0.2303]], "relaxed_in": "PBE0", "starting_structure": "a measured one from the Crystallography Open Database"}, "notes_on_the_results": {"notes": ["The DFT code strained the relaxed crystal in PBE0. Its stresses are corrected for a coarse k-mesh by runs of r²SCAN. r²SCAN has next to no gap there, so that correction is rough. With unscreened exchange a metal's shear constants may be further off.", "Elastic constants in GPa (atoms relaxed under strains of about 2%, x along a and y in the plane of a and b): C₁₁ = 103, C₁₂ = 30.1, C₁₃ = 21.3, C₃₃ = 33.7, C₄₄ = 34.6, C₁₄ = −19.6.", "A polycrystal, by Hill's mean: bulk modulus 36.9 GPa, shear modulus 26.8 GPa, Young's modulus 64.8 GPa, Poisson's ratio 0.21. The crystal is so anisotropic that the mean is only a rough guide, since Reuss's and Voigt's bounds put the bulk modulus between 31.0 and 42.8 GPa and the shear modulus between 21.4 and 32.3 GPa.", "With 1,024 k-points on the coarse mesh in place of 729, the bulk and shear moduli are 36.8 and 28.2 GPa, and single strains' stiffnesses move by up to 11%.", "Held at the hybrid's lattice and not its own, and with its atoms relaxed, r²SCAN gives a bulk modulus of 34.4 GPa and a shear modulus of 24.4 GPa."], "on_the_method": {"caveats": ["With 1,024 k-points on the coarse mesh in place of 729, the bulk and shear moduli are 36.8 and 28.2 GPa, and single strains' stiffnesses move by up to 11%."]}}, "run_times": {"this_calculation": ["r²SCAN relaxation in a fixed cell for the elastic constants, 5 runs (2 atoms, 19×19×19 k-mesh): from 29 s (4 steps) to 95 s (5 steps) on 16 vCPUs, summing to 5.8 min.", "PBE0 relaxation in a fixed cell for the elastic constants, 4 runs (2 atoms, 9×9×9 k-mesh): from 2.1 min (4 steps) to 3.6 min (3 steps) on 16 vCPUs, summing to 12 min.", "r²SCAN single point for the elastic constants, 8 runs (2 atoms): from 4 s (9×9×9 k-mesh) to 8 s (1,024 k-points) on 4 vCPUs, summing to 54 s.", "r²SCAN single point for the elastic constants, 4 runs (2 atoms, 19×19×19 k-mesh): 9 to 13 s each on 16 vCPUs, summing to 40 s.", "PBE0 single point for the elastic constants, 4 runs (2 atoms, 1,024 k-points): 1.9 to 3.8 min each on 16 vCPUs (Intel Xeon), summing to 11 min.", "Together these used 7.9 vCPU-hours."]}}